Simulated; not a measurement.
{"formula": "Mg2PN3", "space_group": "Cmc2_1", "property": "self-trapping of a carrier as a small polaron", "of": {"carrier": "hole"}, "method": {"name": "r²SCAN supercell at one k-point, searched from several distortions in PBEsol, with the carrier's self-interaction avoided by taking its energy from an orbital of the distorted, neutral cell and its forces from a run with a twentieth of it, and corrected for the cell's size", "program": "VASP 6.6.1, with our DFT code for the permittivities, and pydefect 0.10.1 for the correction", "known_error": "In 34 cases in oxides and halides, of which only three were free holes, it agreed with measurement on whether a carrier traps itself."}, "notes": ["A starting distortion around a single atom was calculated for N, and for no other element.", "The remaining notes are on the crystal's structure and ground state.", "The gap in r²SCAN is typically 20 to 30% too narrow, by our tests."], "caution": "Some of these results are doubtful; see the notes after them.", "values": {"trapping_energy_eV": 0.0}, "structure": {"cell": {"a": 9.723, "b": 5.653, "c": 4.708}, "sites": [["Mg", "8b", 0.1633, 0.1662, 0], ["P", "4a", 0, 0.338, 0.478], ["N", "4a", 0, 0.3901, 0.1236], ["N", "8b", 0.1405, 0.1968, 0.5498]], "relaxed_in": "r²SCAN", "starting_structure": "a calculated one from the Materials Project"}, "ground_state": {"method": "r²SCAN", "program": "our DFT code", "energy_above_hull_meV_per_atom": 0, "magnetic_order": "none"}, "notes_on_the_results": {"notes": ["The supercell has 72 atoms, and its images lie 9.7 Å apart. In that cell, at one mean-value k-point, away from Γ, VASP relaxed two starting distortions with PBEsol, and then with r²SCAN the lowest that stayed localised. In r²SCAN, at that k-point, the undistorted cell's highest filled orbital is 94% on N and 6% on Mg, counting only what lies within spheres about the atoms.", "No self-trapped hole was found. Held on and around one N (one with 2 Mg and 2 P neighbours), it costs 0.02 eV more than a free hole at the valence-band top, and is on the verge of spreading out. So the trapping energy is given as 0, though that cost is within this method's error. A large polaron, wider than the cell, isn't ruled out."]}, "run_times": {"this_property": ["Our DFT code, r²SCAN single point (12 atoms, 72 k-points): 4 s on 4 vCPUs (AMD EPYC).", "Our DFT code, r²SCAN DFPT Γ-point phonons, permittivity and Born charges with their ground state (12 atoms, 72 k-points, further k-points of its own for the field's response): 19 s on 16 vCPUs (Intel Xeon).", "pydefect, finite-size charge corrections, 3 runs: 3 to 4 s each on 4 vCPUs (AMD EPYC), summing to 10 s."]}}